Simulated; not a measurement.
{"reaction": "InMe2(vinyl) → InMe2 + vinyl", "what": "Loss of vinyl from dimethyl(vinyl)indium as a radical, in the gas", "ligands": {"Me": "methyl", "vinyl": "vinyl"}, "about": "Each species is calculated as one uncharged molecule in vacuum, in its lowest form found, whatever its form in a real solid, liquid or vapour. Molecules are chosen to fill series, and some have never been made.", "series": ["Loss of vinyl from MMe2(vinyl) as a radical, in the gas", "Loss of X from InMe2X as a radical, in the gas", "Loss of vinyl from In(vinyl)Z2 as a radical, in the gas"], "method": {"program": "The DFT code, in Gaussian basis sets, with all electrons and scalar relativity (X2C).", "structures": "Shapes, conformers and spins were searched with the learned potential OrbMol-v2. The lowest few of each spin were then relaxed in PBE0-D3(BJ), which also gave the harmonic vibrations. That used x2c-TZVPPall on C and H, and the energies' basis on other atoms.", "energies": "Single points on those structures, each with a search for lower electronic states, in x2c-TZVPPall (quadruple zeta from K on) with added diffuse functions, and with no counterpoise correction. Open shells are unrestricted, and so is a singlet where that lowers it. Each species has the spin that is lowest in ωB97M-V, which is the main method. ωB97M(2) is a double hybrid.", "CCSD(T)": "On restricted Hartree–Fock orbitals, in x2c-TZVPPall, plus MP2's change on going to x2c-QZVPPall with added diffuse functions. Hf to Hg instead have cc-pwCVTZ-PP and cc-pwCVQZ-PP, with core potentials. The valence is correlated, with any shells just under it, and the rest is frozen. It isn't extrapolated to a complete basis.", "thermal_terms": "An ideal gas at 1 bar, of rigid rotors with PBE0-D3(BJ)'s unscaled harmonic vibrations. The entropy of modes under about 100 cm⁻¹ is damped by Grimme's formula. Only one conformer counts, so entropies and free energies of floppy molecules are rough. All the methods share these terms, and the spin–orbit shift.", "charges_and_bond_orders": "Intrinsic charges and spin populations come from the DFT code's own form of intrinsic atomic orbitals, and bond orders are Wiberg–Mayer indices in similar orbitals.", "spin_orbit_coupling": "Its shift is that of self-consistent two-component PBE0, in a triple-zeta basis with spin–orbit core potentials on heavy atoms. A light degenerate radical has its first-order lowering instead, and a free F, Cl or Br atom has its hydride's shift plus that lowering (an atom's from the DFT code's built-in PBE atom)."}, "check_against_measurements": "This reaction counts as unchecked, as the check had too few cases like it. On 36 measured main-group bond enthalpies (nearly all to H, halogens or alkyls, and none of them to Ga or In), ωB97M-V is off by a mean of 10 kJ/mol (3.1%), and passes the marks that were set beforehand.", "check_of_the_search": "Of 139 random reactions that were searched again, with 2.5 times the effort and other random starts, 0 of 263 species and 2 of 32 saddles came out over 4 kJ/mol lower. The largest fall in a barrier was 41 kJ/mol (13%). The reaction enthalpies moved by a mean of 0.1 kJ/mol (0.04%). That leaves out 1 whose repeat hadn't ended.", "products_less_reactants": {"enthalpy_at_298_K_kJ_per_mol": {"ωB97M-V": 304.0, "PBE0-D3(BJ)": 288.8, "r²SCAN-D4": 271.2, "ωB97M(2)": 306.6, "CCSD(T)": 302.4}, "agreement": "The 5 values agree on its sign. They span 35 kJ/mol, or 12% of ωB97M-V's.", "its_parts_kJ_per_mol": {"ωB97M-V electronic energy": 317.6, "spin–orbit shift": -0.1, "PBE0-D3(BJ) zero-point energy": -15.8, "heating to 298 K": 2.3}, "PBE0-D3(BJ)_entropy_at_298_K_J_per_mol_K": 169, "ωB97M-V_Gibbs_energy_at_1_bar_kJ_per_mol": {"298 K": 253, "500 K": 218, "700 K": 182}, "D3(BJ)_dispersion's_part_of_PBE0's_value_kJ_per_mol": 6.9}, "the_broken_bond_in_PBE0-D3(BJ)": {"ligand": "vinyl", "distances_Å": {"In–C": 2.149}, "bond_order": 0.83, "relaxed_force_constant_N_per_m": 197, "ligand's_intrinsic_charge_e": -0.32, "ligand's_Bader_charge_e": -0.44, "electronic_energy_to_part_the_unrelaxed_fragments_kJ_per_mol": 325, "their_relaxation_afterwards_kJ_per_mol": {"the rest": -2, "the ligand": -21}}, "ceilings_on_the_rate": {"method": "A rough ceiling, as no path was searched: the equilibrium constant, times the rate at which the two products would rejoin if every collision of hard spheres 5 Å across did so, and at most kT/h. A barrier to rejoining, a change of spin or the need to line up makes the real rate lower, perhaps by powers of ten. It's the forward rate alone, in the high-pressure limit, so a small molecule at a reactor's pressure can be far slower, and a surface far faster. The rates aren't checked against measurements, and an error of 10 kJ/mol changes one 8-fold at 300 °C. The methods share their entropies, whose error can be tenfold too, and isn't in the spread.", "200 °C": {"log10_of_the_rate_per_s": {"ωB97M-V": -14.6, "PBE0-D3(BJ)": -13.0, "r²SCAN-D4": -11.0, "ωB97M(2)": -14.9, "CCSD(T)": -14.5}, "spread_across_methods_in_powers_of_ten": 3.9, "in_ωB97M-V": {"set_by": "the products' parting", "ΔH_kJ_per_mol": 303, "log10_of_the_prefactor_of_exp(−ΔH/RT)_per_s": 18.8}}, "300 °C": {"log10_of_the_rate_per_s": {"ωB97M-V": -8.8, "PBE0-D3(BJ)": -7.4, "r²SCAN-D4": -5.8, "ωB97M(2)": -9.0, "CCSD(T)": -8.6}, "spread_across_methods_in_powers_of_ten": 3.2, "in_ωB97M-V": {"set_by": "the products' parting", "ΔH_kJ_per_mol": 302, "log10_of_the_prefactor_of_exp(−ΔH/RT)_per_s": 18.8}}, "400 °C": {"log10_of_the_rate_per_s": {"ωB97M-V": -4.7, "PBE0-D3(BJ)": -3.5, "r²SCAN-D4": -2.1, "ωB97M(2)": -4.9, "CCSD(T)": -4.5}, "spread_across_methods_in_powers_of_ten": 2.8, "in_ωB97M-V": {"set_by": "the products' parting", "ΔH_kJ_per_mol": 301, "log10_of_the_prefactor_of_exp(−ΔH/RT)_per_s": 18.7}}}, "species": [{"species": "InMe2(vinyl)", "name": "dimethyl(vinyl)indium", "formula": "C4H9In", "spin": "singlet", "starts_relaxed": {"by the learned potential": 32, "by DFT, until clearly higher": 1}, "in_PBE0-D3(BJ)": {"bonds_to_the_centre": [{"ligand": "Me", "count": 2, "distances_Å": {"In–C": 2.159}, "bond_order": 0.86, "relaxed_force_constant_N_per_m": 189, "ligand's_intrinsic_charge_e": -0.33}, {"ligand": "vinyl", "count": 1, "distances_Å": {"In–C": 2.149}, "bond_order": 0.83, "relaxed_force_constant_N_per_m": 197, "ligand's_intrinsic_charge_e": -0.32}], "angles_degrees": {"C–In–C": [117, 121, 122]}, "centre's_charge_e": {"intrinsic": 0.97, "Bader": 1.25}, "dipole_moment_D": 0.18, "highest_filled_level_eV": -7.09, "orbital_gap_eV": 5.88, "zero_point_energy_kJ_per_mol": 293.2, "entropy_at_298_K_J_per_mol_K": 404, "strongest_harmonic_infrared_bands_[cm⁻¹,km/mol]": [[504, 56], [514, 45], [684, 48], [737, 64], [999, 45]], "atoms_Å": "In 0.000 0.000 0.000; C 2.010 -0.704 -0.354; H 2.745 0.083 -0.189; H 2.106 -1.066 -1.379; H 2.236 -1.539 0.312; C -1.720 -1.275 -0.286; H -1.649 -2.150 0.363; H -2.652 -0.753 -0.066; H -1.754 -1.631 -1.317; C -1.618 2.448 0.878; C -0.380 2.010 0.658; H -1.832 3.463 1.211; H -2.490 1.814 0.735; H 0.434 2.714 0.826"}}, {"species": "InMe2", "name": "dimethylindium", "formula": "C2H6In", "spin": "doublet", "⟨S²⟩_in_ωB97M-V": 0.754, "starts_relaxed": {"by the learned potential": 16, "by DFT, until clearly higher": 1}, "in_PBE0-D3(BJ)": {"bonds_to_the_centre": [{"ligand": "Me", "count": 2, "distances_Å": {"In–C": 2.196}, "bond_order": 0.87, "relaxed_force_constant_N_per_m": 154, "ligand's_intrinsic_charge_e": -0.31}], "angles_degrees": {"C–In–C": [118]}, "centre's_charge_e": {"intrinsic": 0.63, "Bader": 0.77}, "centre's_intrinsic_spin_population": 0.71, "dipole_moment_D": 0.25, "highest_filled_level_eV": -4.88, "orbital_gap_eV": 2.68, "zero_point_energy_kJ_per_mol": 181.3, "entropy_at_298_K_J_per_mol_K": 340, "strongest_harmonic_infrared_bands_[cm⁻¹,km/mol]": [[467, 48], [718, 47], [3043, 39], [3134, 24], [3164, 14]], "atoms_Å": "In 0.000 0.000 0.000; C 1.225 0.946 -1.559; H 1.843 1.720 -1.097; H 1.878 0.186 -1.992; H 0.613 1.384 -2.345; C 0.968 -0.555 1.892; H 0.259 -0.539 2.718; H 1.372 -1.564 1.794; H 1.788 0.138 2.093"}}, {"species": "vinyl", "name": "vinyl radical", "formula": "C2H3", "smiles": "[CH]=C", "spin": "doublet", "⟨S²⟩_in_ωB97M-V": 0.762}], "run_times": ["search over shapes, conformers and spins, with the learned potential OrbMol-v2, 3 runs (5 to 14 atoms): 14 to 66 s each on 4 vCPUs (AMD EPYC).", "PBE0-D3(BJ) relaxations and vibrations, in the DFT code, 3 runs (5 to 14 atoms): 19 to 131 s each on 4 vCPUs (AMD EPYC).", "single points in four functionals, with PBE0's charges and bond orders, in the DFT code, 3 runs (5 to 14 atoms): 16 to 108 s each on 4 vCPUs (AMD EPYC).", "PBE0 single points without and with spin–orbit coupling, in the DFT code, 3 runs (5 to 14 atoms): 5 to 22 s each on 4 vCPUs (AMD EPYC).", "CCSD(T) in a triple-zeta basis, and MP2 in a quadruple-zeta one, in the DFT code (14 atoms): 49 s on 16 vCPUs (AMD EPYC).", "CCSD(T) in a triple-zeta basis, and MP2 in a quadruple-zeta one, in the DFT code (9 atoms): 49 s on 8 vCPUs (AMD EPYC).", "CCSD(T) in a triple-zeta basis, and MP2 in a quadruple-zeta one, in the DFT code (5 atoms): 8 s on 4 vCPUs (AMD EPYC).", "PBE0-D3(BJ) single points of the two unrelaxed fragments, in the DFT code (9 atoms): 8 s on 4 vCPUs (AMD EPYC)."]}